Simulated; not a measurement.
{"formula": "Cs2NaCoF6", "space_group": "C2/m", "property": "surface energy and band edges", "of": {"face": "(1 0 0)", "termination": "Cs, with F at 0.33 Å beneath it as cut"}, "method": {"name": "r²SCAN+U (U = 2.3 eV on Co) on a slab", "program": "dft", "known_error": "Magnets with a gap are untested, and on ten faces of other crystals ionisation energies were on average 0.8 eV too low in r²SCAN and 0.4 eV off in HSE06, and up to 1.7 and 1.1 too low. No slab in those tests had a U."}, "notes": ["The slab was started in the crystal's magnetic order, and no other was tried at the face.", "The moments are sizes, for each element's outermost atoms, however deep those lie. Each is within a sphere whose radius is about 0.4 of its atom's shortest bond, so a change in that bond at the face changes the value by that alone.", "The cut breaks 24.0 Cs–F (3.10 to 3.28 Å) and 3.0 Na–F (2.25 Å) bonds per nm², for the two new faces together.", "In the slab's middle, the orbitals that have a U started from the crystal's own filling. Near its faces they went on from a thinner slab's, which had started from that too. The free atoms were slightly shaken. The outer ions' other fillings weren't searched, and one may lie lower.", "The slab is bare and stoichiometric. A learned potential (PET-OMat) chose its cut and starting positions, from which r²SCAN+U relaxed it, with its middle held. A reconstruction may have been missed.", "The remaining notes are on the crystal's structure and ground state.", "In our tests on five chlorides and bromides, the gap in r²SCAN with a U was up to 1.5 eV too narrow. We have tested no fluoride, whose gap may be several eV too narrow.", "r²SCAN+U can choose the wrong magnetic order, or give one to a crystal that really has none.", "With a U, an order of the d orbitals can distort a crystal far more than it really does."], "caution": "The crystal's structure or ground state is in some doubt; see the notes after the results.", "values": {"surface_energy_J_per_m2": 0.3, "ionisation_energy_eV": 6.29, "electron_affinity_eV": 3.87, "gap_at_face_eV": 2.42, "tensile_surface_stress_averaged_over_directions_N_per_m": 0.3, "outer_atoms_move_out_from_slab_middle_A": {"Cs": -0.23}, "moment_within_spheres_of_topmost_atoms_μB": {"Co": 3.15}, "their_moment_within_spheres_in_the_crystal_μB": {"Co": 3.16}}, "structure": {"cell": {"a": 10.819, "b": 6.239, "c": 10.679, "beta": 109.71}, "sites": [["Cs", "4i", 0.1302, 0, 0.3828], ["Cs", "4i", 0.2811, 0, 0.848], ["Na", "4i", 0.4056, 0, 0.2111], ["Co", "2a", 0, 0, 0], ["Co", "2d", 0, 0.5, 0.5], ["F", "4i", 0.1864, 0, 0.1093], ["F", "4i", 0.3947, 0, 0.6166], ["F", "8j", 0.0361, 0.2223, 0.8929], ["F", "8j", 0.1066, 0.2843, 0.6132]], "relaxed_in": "r²SCAN+U (U = 2.3 eV on Co)", "starting_structure": "a calculated one from the Materials Project", "slab": {"atoms": 80, "thickness_A": 20.4, "surface_cell": {"a": 6.24, "b": 10.68, "gamma": 90.0}}}, "ground_state": {"method": "r²SCAN+U", "program": "dft", "energy_above_hull_meV_per_atom": 0, "magnetic_order": "ferromagnetic", "kind_of_order_is_decided_in_this_method": false}, "notes_on_the_results": {"notes": ["A calculation of the band edges in HSE06 failed.", "The remaining notes are on the crystal's structure and ground state.", "The crystal's structure is within 0.1 Å of space group R-3m.", "The crystal's relaxation began in space group R-3m with 20 atoms in the primitive cell, and didn't keep that symmetry.", "The magnetic order is undecided, since the lowest states are too close to rank with confidence."]}, "run_times": {"this_property": ["The learned potential PET-OMat, first guess at the structure, which DFT may not use (20 atoms): 13 s on 4 vCPUs (AMD EPYC).", "The learned potential PET-OMat, screening and relaxations of candidate slabs, 5 runs: from 68 s (at most 96 atoms, 1 face) to 5.2 min (at most 200 atoms, 3 faces) on 16 vCPUs, summing to 16 min.", "r²SCAN+U relaxation in a fixed cell, 9 runs (spin-polarised): from 15 s (20 atoms, 40 k-points, 5 steps) to 30 min (120 atoms, 6 k-points, cell with vacuum, 6 steps) on 16 vCPUs, summing to 63 min.", "r²SCAN+U single point, 15 runs (spin-polarised): from 6 s (20 atoms, 40 k-points) to 8.6 min (120 atoms, 8 k-points, cell with vacuum) on 16 vCPUs, summing to 28 min.", "r²SCAN+U single point (60 atoms, 81 k-points, spin-polarised, cell with vacuum): 24 min on 32 vCPUs (Intel Xeon).", "r²SCAN+U single point with band energies, 3 runs (8 k-points, bands at 17 k-points, spin-polarised, cell with vacuum): from 3.7 min (80 atoms) to 12 min (120 atoms) on 16 vCPUs, summing to 21 min.", "r²SCAN+U single point with band energies (20 atoms, 24 k-points, bands at 1 k-point, spin-polarised): 16 s on 4 vCPUs (Intel Xeon).", "HSE06 single point with band energies (20 atoms, 24 k-points, bands at 2 k-points, spin-polarised): 40 s on 16 vCPUs (AMD EPYC).", "HSE06 single point, unfinished, 2 runs (60 atoms, 4 k-points, spin-polarised, cell with vacuum): 10 to 20 h each on 16 vCPUs.", "HSE06 single point, with its SCF unconverged (60 atoms, 4 k-points, spin-polarised, cell with vacuum): 31 min on 16 vCPUs (Intel Xeon).", "Together these used 535 vCPU-hours.", "These runs were for 4 cuts of its faces together."]}}